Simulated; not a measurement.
{"what": "The least recoil energy that knocks Y off a surface, as in sputtering and in the ion step of plasma atomic layer etching", "surface": "fluorinated bixbyite Y₂O₃(111), with 9.3 F per nm²", "kick": "It's given to the Y atom, along the outward normal.", "series": "Other records change the material, its ending, the modifier, its coverage, the kicked atoms or the angle.", "method": "Born–Oppenheimer molecular dynamics in plane-wave PAW DFT, with r²SCAN in VASP, a cutoff of 400 eV and no dipole correction. It has Γ alone, Gaussian smearing of 0.08 eV, whose free energy it follows, and the PAW files F, O and Y_sv.", "search": "The kicked atoms are given one common velocity, and the rest start still, at 0 K. Velocity Verlet moves them on VASP's forces, with no thermostat and a time step that keeps each move under about 0.1 Å. As bonds stretch, the electrons are solved again from spin-polarised starts, and a lower state is taken. A trial near the threshold then goes back to about where that state became the lower. The energy that it still gains is added to the outward motion of the kicked atoms and their ligands. A trial ends once the leading atom has turned back, or has come clear, with whatever it carries, by 2.5 Å more than the covalent radii's sum and at least 4 Å, or by 0.8 Å less once it's over the whole slab and pulled by under 0.2 eV/Å. One that does neither in 1.6 ps or 700 steps, or that nears the slab's next image, counts as not leaving. One that is clear counts as leaving if it has energy to spare. That is its kinetic energy along the normal, less the binding that remains and the numerical drift of the total energy, of which a hot molecule, or one with atoms that weren't kicked, is charged only its rise's share. The binding comes from the slab and the fragment calculated apart, each neutral and as it stands. Kicks are tried until one that takes it off and one that doesn't lie within 6%. That assumes that a stronger kick never does less, which can fail where the atom runs into others or can take them with it. Where that seemed likely, a weaker kick was tried too.", "limits": "This is one site and one direction, and counts only the first flight. What leaves is taken to be neutral, and the electrons stay in their lowest state that was found. Their total spin is free to change, which a real flight may be too quick for, and would then cost more. There are no vibrations, which would spread the threshold, and no spin–orbit coupling, which would lower it for a heavy open-shell atom. It isn't the ion energy at which sputtering begins, since an ion passes on only part of its energy, and that has to be turned outwards.", "check_against_measurements": "Three thresholds in r²SCAN were checked against electron-beam damage. A threshold's largest part is the energy to free an atom, which was checked by 24 elements' cohesive energies, without zero-point or spin–orbit terms. In r²SCAN those are a mean of 0.36 eV (6%) off, and the differences between elements 0.51 eV (25%), of which 94% have the right sign. The three thresholds meet the marks that were set beforehand, and those differences miss theirs, of 20%. Neither check has a surface of this sort, so it's unchecked.", "slab": "Y₄₈F₁₈O₆₃, over 194 Å². The slab was cut from the bulk crystal, with 3 trilayers, of which the lowest is held. Some of the top layer's O were each exchanged for two F, at places that were sought with the learned potential PET-MAD and ranked in r²SCAN+rVV10. That layer is a disordered oxyfluoride, with one F in six below the plane of its Y, and one in the next trilayer. Its back is bare and relaxed. The ending has many forms. This is the lowest that a search found in this cell, and an adsorbate may bring about a lower one. The slab's highest filled level lies in its lower half, about 0.6 eV inside the upper half's gap. The slab's lowest empty level lies in its lower half, about 0.6 eV inside the upper half's gap. Its lattice is r²SCAN+rVV10's, from our DFT code. Its free atoms were relaxed in r²SCAN in VASP, to a largest force of 0.04 eV/Å.", "threshold_in_r²SCAN": {"eV": 15.2, "between_eV": [15.18, 16.02], "found": "where the spare energy vanishes, by interpolation", "the_Y_leaves_just_above_it_as": "YF₃"}, "the_kicked_atoms": {"about": "In r²SCAN, before the kick. Bonds are judged by distance, up to 1.25 times the covalent radii's sum, but none is counted between a compound's cations, and only one for an H on a non-metal. Bader's charges scatter by about 0.1 e between like atoms.", "kicked_mass_Da": 88.9, "depth_of_the_Y_under_the_highest_atom_Å": 1.15, "bonds_to_the_rest_Å": {"Y–O": [2.14, 2.19, 2.35], "Y–F": [2.26, 2.32, 2.49, 2.5]}, "in_the_way": "Going straight, a kicked Y would pass 2.08 Å from F 126. They're 2.32 Å apart at rest, and their covalent radii sum to 2.47. That atom is carried off too.", "Bader_charges_e": {"the_kicked_Y": 2.28, "mean_of_the_atoms_that_hold_it": {"F": -0.84, "O": -1.43}}, "the_slab's_gap_on_these_k_points_eV": 3.72}, "frozen_removal_energy": {"about": "The energy to take the kicked atoms far away with every atom frozen, theirs and the slab's, as single points on the r²SCAN structure. The slab and the free atoms are each neutral, and each the lowest that a few starting spins led to. The other methods start from r²SCAN's electronic states, and only rVV10 has long-range dispersion. Nothing relaxes, so it's more than a desorption energy.", "eV": {"r²SCAN": 19.91, "r²SCAN+rVV10": 20.21, "PBEsol": 19.77, "RPBE": 17.75, "HSE06": 19.94}, "the_methods": "agree that it costs energy", "spread_eV": 2.45, "spread_%_of_r²SCAN's": 12.3, "moments_in_r²SCAN_μB": {"free Y": 1, "the slab that is left": 2.93}}, "trials_in_r²SCAN": [{"kick_eV": 15.18, "outcome": "YF₃ comes clear, but would fall back", "after_fs": 372, "steps_calculated": 146, "highest_rise_Å": 5.61, "binding_that_remains_eV": -0.04, "spare_eV": -0.01, "drift_of_the_total_energy_%_of_the_kick": 4.3}, {"kick_eV": 16.02, "outcome": "YF₃ leaves", "after_fs": 260, "steps_calculated": 112, "highest_rise_Å": 5.38, "binding_that_remains_eV": -0.01, "spare_eV": 0.16, "drift_of_the_total_energy_%_of_the_kick": 3.1}, {"kick_eV": 16.9, "outcome": "YF₃ leaves", "after_fs": 231, "steps_calculated": 104, "highest_rise_Å": 5.59, "binding_that_remains_eV": 0.28, "spare_eV": 0.7, "drift_of_the_total_energy_%_of_the_kick": 3.8}, {"kick_eV": 28.17, "outcome": "YF₃ leaves", "after_fs": 104, "steps_calculated": 78, "highest_rise_Å": 5.33, "kinetic_energy_along_the_normal_eV": 12.54, "binding_that_remains_eV": 0.41, "spare_eV": 11.97, "gained_by_changes_of_spin_state_eV": 0.03, "drift_of_the_total_energy_%_of_the_kick": 0.7}], "the_slowest_flight_that_left": {"about": "In r²SCAN, after the kick of 16.02 eV. The rise, the kinetic energy and the pull are along the normal, for the centre of mass of the kicked atoms with any ligands that hung on them, less any that have broken away. Their moment is that within the PAW spheres, which hold only part of it.", "columns": ["fs", "rise_Å", "kinetic_energy_eV", "the_cell's_potential_energy_eV", "pull_back_eV_per_Å", "moment_μB"], "rows": [[9.05, 0.52, 14.59, 1.42, 4.5, 0.0], [19.04, 1.06, 11.88, 3.74, 5.44, 0.0], [28.3, 1.5, 9.39, 5.41, 5.78, 0.0], [41.22, 2.03, 6.21, 7.08, 6.19, 0.0], [57.18, 2.54, 3.19, 8.09, 5.4, 0.0], [80.23, 3.03, 1.64, 8.27, 1.16, 0.0], [112.41, 3.52, 0.58, 10.59, 1.85, 0.0], [171.12, 4.0, 0.28, 11.01, -3.01, 0.0], [208.73, 4.55, 1.52, 11.49, 0.5, 0.0], [234.38, 5.0, 1.33, 11.41, 0.78, 0.0]], "hardest_pull_eV_per_Å": 6.21, "at_a_rise_of_Å": 2.12, "as_YF₃_comes_clear": {"angle_from_the_normal_deg": 53, "kinetic_energy_of_its_sideways_motion_eV": 0.75, "kinetic_energy_of_its_rotation_and_vibration_eV": 2.71, "kinetic_energy_of_the_slab_eV": 2.15, "largest_move_of_an_atom_of_the_slab_Å": 2.17}}, "least_energy_of_a_particle_that_could_give_the_kick": {"about": "By the kinematics of one elastic head-on collision, from the r²SCAN threshold. They hold only for one direct hit from behind the atom, as by an electron that has crossed a thin foil, and aren't thresholds for a plasma's ions.", "an_ion_eV": {"He": 92.3, "Ne": 25.2, "Ar": 17.8, "Kr": 15.2, "Xe": 15.8}, "an_electron_keV": 433.0}, "tests_of_the_method": {"The frozen removal energy in r²SCAN on a shifted 2×2 mesh": {"eV": 19.91, "difference_eV": 0.0, "difference_%": 0.0}}, "structure": {"about": "In Å, with atoms counted from 0.", "cell": [[14.966, 0.0, 0.0], [-7.483, 12.961, 0.0], [0.0, 0.0, 22.2]], "symbols": ["O", "O", "O", "O", "O", "O", "O", "O", "O", "O", "O", "O", "Y", "Y", "Y", "Y", "Y", "Y", "Y", "Y", "Y", "Y", "Y", "Y", "Y", "Y", "Y", "Y", "O", "O", "O", "O", "O", "O", "O", "O", "O", "O", "O", "O", "O", "O", "O", "O", "O", "O", "O", "O", "O", "O", "O", "O", "Y", "Y", "Y", "Y", "Y", "Y", "Y", "Y", "Y", "Y", "Y", "Y", "Y", "Y", "Y", "Y", "O", "O", "O", "O", "O", "O", "O", "O", "O", "O", "O", "O", "O", "O", "O", "O", "O", "O", "O", "O", "O", "O", "O", "O", "Y", "Y", "Y", "Y", "Y", "Y", "Y", "Y", "Y", "Y", "Y", "Y", "Y", "Y", "Y", "Y", "O", "F", "O", "F", "F", "F", "F", "F", "F", "F", "O", "F", "F", "F", "F", "F", "F", "F", "F", "F", "F"], "positions": [[1.81, 9.658, 2.001], [-0.028, 6.558, 2.0], [-1.793, 9.699, 2.0], [3.585, 6.307, 2.317], [-3.818, 6.697, 2.316], [0.222, 12.912, 2.317], [2.027, 3.454, 2.459], [9.456, 9.473, 2.458], [10.955, 0.029, 2.457], [7.666, 6.412, 2.45], [9.199, 3.11, 2.449], [5.573, 3.434, 2.451], [3.394, 8.45, 2.894], [7.278, 2.026, 2.811], [-1.866, 5.791, 2.893], [5.596, 5.64, 2.811], [9.565, 5.29, 2.811], [-1.538, 11.675, 2.894], [7.582, 8.562, 3.041], [-0.003, 8.638, 2.75], [3.754, 2.286, 3.041], [11.103, 2.109, 3.04], [-3.504, 8.785, 3.039], [0.318, 2.337, 3.259], [1.874, 11.597, 3.039], [-5.621, 11.512, 3.259], [5.294, 12.068, 3.259], [1.62, 5.534, 3.039], [7.161, 10.858, 3.368], [13.301, 1.325, 3.368], [1.976, 0.774, 3.368], [5.379, 0.816, 3.641], [5.496, 7.889, 3.642], [11.563, 4.25, 3.64], [-3.515, 11.072, 3.805], [3.86, 10.464, 3.806], [-0.355, 4.382, 3.806], [-1.696, 7.598, 4.076], [-0.058, 10.624, 4.076], [1.743, 7.694, 4.076], [9.225, 5.398, 4.992], [7.55, 2.284, 4.994], [5.681, 5.308, 4.982], [11.053, 1.892, 5.211], [3.58, 2.444, 5.221], [7.793, 8.616, 5.22], [2.047, 12.113, 5.349], [1.984, 5.158, 5.353], [-4.041, 8.642, 5.356], [0.321, 2.214, 5.431], [-5.745, 11.556, 5.425], [5.408, 12.131, 5.429], [11.038, 4.175, 5.839], [7.2, 10.743, 5.874], [5.588, 1.32, 5.91], [13.179, 1.354, 5.873], [2.064, 0.861, 5.862], [5.822, 7.449, 5.827], [0.008, 4.378, 6.013], [7.485, 4.312, 6.17], [3.691, 10.786, 6.005], [-3.712, 10.755, 6.004], [3.939, 4.466, 6.143], [0.234, 10.918, 6.202], [9.36, 7.297, 6.153], [1.856, 7.305, 6.207], [-2.105, 7.699, 6.205], [9.124, 1.185, 6.136], [-0.193, 6.565, 6.698], [-1.732, 9.843, 6.708], [1.918, 9.54, 6.727], [5.457, 9.507, 6.688], [-1.968, 3.468, 6.697], [-3.506, 12.892, 6.628], [3.919, 6.672, 6.846], [11.285, 6.22, 6.859], [7.256, 0.039, 6.77], [5.681, 3.285, 6.923], [7.416, 6.413, 6.991], [9.344, 3.311, 6.979], [1.936, 1.197, 8.167], [7.585, 10.691, 8.2], [12.913, 0.993, 8.167], [-3.928, 10.684, 8.335], [3.766, 11.02, 8.32], [0.195, 4.283, 8.302], [9.388, 7.716, 8.411], [9.439, 0.939, 8.4], [3.556, 4.274, 8.395], [0.095, 10.839, 8.527], [1.82, 7.462, 8.529], [-1.957, 7.658, 8.529], [3.735, 0.01, 8.839], [-0.072, 6.471, 8.956], [5.621, 9.831, 8.852], [-1.848, 9.794, 8.968], [1.906, 9.696, 8.982], [-1.714, 3.146, 8.919], [7.41, 0.018, 9.009], [0.011, 0.124, 8.955], [-3.739, 6.558, 9.053], [3.642, 6.409, 9.045], [11.231, 0.008, 9.295], [7.555, 6.424, 9.125], [1.76, 3.144, 9.356], [9.29, 3.128, 9.125], [5.513, 3.245, 9.074], [9.315, 9.759, 9.29], [5.569, 1.137, 8.612], [5.657, 7.572, 8.675], [7.475, 4.274, 8.731], [-1.834, 5.317, 9.952], [-1.997, 11.824, 10.031], [3.804, 8.731, 9.94], [11.275, 2.141, 10.156], [3.624, 2.125, 10.229], [7.433, 8.696, 10.153], [5.755, 11.871, 10.058], [-0.084, 2.049, 9.927], [-5.698, 11.999, 10.061], [-3.827, 8.663, 10.273], [1.84, 5.347, 10.263], [2.023, 11.803, 10.275], [-0.007, 8.655, 10.07], [7.65, 1.987, 10.232], [-0.002, 0.006, 6.733], [9.43, 5.515, 10.136], [11.199, 4.265, 8.719], [5.482, 5.459, 10.114]], "held_atoms": [0, 1, 2, 3, 4, 5, 6, 7, 8, 9, 10, 11, 12, 13, 14, 15, 16, 17, 18, 19, 20, 21, 22, 23, 24, 25, 26, 27, 28, 29, 30, 31, 32, 33, 34, 35, 36, 37, 38, 39], "kicked_atoms": [103], "direction_of_the_kick": [0, 0, 1], "moves_of_over_0.2_Å_by_the_end_of_the_trial_at_16.02_eV": {"Y 59": [0.01, 0.17, 0.2], "Y 64": [-0.12, 0.0, 0.19], "O 75": [-0.09, -0.08, 0.24], "O 77": [0.04, 0.05, 0.2], "O 79": [-0.11, 0.25, 0.39], "O 81": [-0.06, 0.04, 0.26], "O 86": [0.17, 0.39, 0.02], "O 88": [0.04, 0.23, 0.3], "Y 98": [0.06, 0.0, 0.26], "Y 100": [-0.18, 0.18, 0.15], "Y 101": [-0.03, 0.28, 0.13], "Y 103": [-0.02, -1.48, 5.38], "Y 104": [0.0, 0.07, 0.21], "Y 105": [-0.17, 0.11, 0.38], "Y 106": [-0.13, -0.06, 0.2], "Y 107": [0.18, 0.22, 0.04], "O 108": [0.05, -0.06, 0.27], "F 109": [-0.01, 0.17, 0.65], "O 110": [-0.23, -0.45, 1.08], "F 111": [-0.38, -0.16, -0.26], "F 113": [-0.19, 0.21, 0.22], "F 114": [0.07, 0.46, -0.14], "F 115": [-0.08, 0.01, 0.18], "F 116": [0.03, -2.57, 2.78], "F 120": [0.0, 0.25, 0.16], "F 121": [-0.15, 0.15, 0.13], "F 124": [0.78, -0.56, 0.55], "F 126": [-0.58, -1.97, 3.77], "F 127": [-1.36, 0.99, 1.37], "F 128": [0.17, -0.82, 4.97]}}, "run_times": ["r²SCAN relaxation in VASP (129 atoms): 1,592 s on 32 vCPUs (AMD EPYC).", "single point in VASP (r²SCAN), 8 runs (125 to 129 atoms): 326 to 5,061 s each on 32 vCPUs (AMD EPYC, Intel Xeon).", "single points of a free atom or molecule in VASP, in several spin states (r²SCAN), 5 runs (1 to 4 atoms): 227 to 608 s each on 16 vCPUs (AMD EPYC, Intel Xeon).", "a leg of a r²SCAN trajectory in VASP, 25 runs (129 atoms): 829 to 14,743 s each on 32 vCPUs (AMD EPYC, Intel Xeon).", "single points in VASP (r²SCAN, r²SCAN+rVV10, PBEsol, RPBE), 2 runs (128 to 129 atoms): 935 to 2,873 s each on 32 vCPUs (Intel Xeon).", "single points of a free atom or molecule in VASP, in several spin states (r²SCAN, r²SCAN+rVV10, PBEsol, RPBE) (1 atoms): 525 s on 16 vCPUs (AMD EPYC).", "r²SCAN single point in VASP, with Bader's charges by critic2 (129 atoms): 208 s on 32 vCPUs (AMD EPYC).", "single points in VASP (r²SCAN, HSE06), 2 runs (128 to 129 atoms): 2,472 to 5,490 s each on 32 vCPUs (AMD EPYC).", "single points of a free atom or molecule in VASP, in several spin states (r²SCAN, HSE06) (1 atoms): 472 s on 16 vCPUs (AMD EPYC)."]}